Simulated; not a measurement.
{"formula": "CaLa2Au2", "space_group": "P4/mbm", "property": "electric field gradients and quadrupole couplings", "method": {"name": "r²SCAN", "program": "dft", "known_error": "These runs use's own PAW data, which differ from the ground state's."}, "notes": ["The gradients are for atoms at rest. Vzz is the tensor's principal value of largest size. A coupling is the size of eQVzz/h, for the isotope's tabulated quadrupole moment Q (Stone, IAEA, INDC(NDS)-0833, 2021).", "Spin–orbit coupling is left out, which can move the gradients at and beside Au. In our tests it moved some heavy elements' by next to nothing, and Bi's in Bi₂Se₃ by over half."], "caution": "Some of these results are doubtful; see the notes after them.", "structure": {"cell": {"a": 8.48, "c": 4.03}, "sites": [["Ca", "2a", 0, 0, 0], ["La", "4h", 0.1603, 0.6603, 0.5], ["Au", "4g", 0.3645, 0.8645, 0]], "relaxed_in": "r²SCAN", "starting_structure": "a calculated one from the Open Quantum Materials Database"}, "values": {"sites": {"Ca": {"Vzz_1e21_V_per_m2": 2.13, "asymmetry": 0.0, "isotope": "43Ca", "quadrupole_coupling_size_MHz": 2.1, "highest_NQR_line_MHz": 0.449}, "La": {"Vzz_1e21_V_per_m2": 3.16, "asymmetry": 0.62, "isotope": "139La", "quadrupole_coupling_size_MHz": 15.7, "highest_NQR_line_MHz": 3.24}, "Au": {"Vzz_1e21_V_per_m2": 19.2, "asymmetry": 0.31, "Vzz_axis": "along c", "isotope": "197Au", "quadrupole_coupling_size_MHz": 254, "highest_NQR_line_MHz": 129}}}, "ground_state": {"method": "r²SCAN", "program": "dft", "energy_above_hull_meV_per_atom": 6, "magnetic_order": "none"}, "notes_on_the_results": {"notes": ["By Löwdin's projections in the DFT code, Au's d orbitals hold 9.58 electrons, and dxy + dx²−y² − (dxz + dyz)/2 − dz² is 0.00, with z along the axis of Vzz. These counts move charge from anions to cations, so they compare only between sites with like neighbours, and to about 0.03 electron. A positive imbalance makes Vzz more positive, but uneven p orbitals, which aren't counted, often outweigh it.", "The gradient at Au is less sure than the known error says. Those of linear gold(I) were 11 to 38% too small, and those of square-planar gold(III) up to 1.9 mm/s off, most of all where the measured one is near zero.", "At Ca and La, a coarser mesh of k-points may change the gradient by up to a quarter, or by 0.04 × 10²¹ V/m² where it is small."]}, "run_times": {"this_property": ["r²SCAN single point with electric field gradients (10 atoms, 1,372 k-points): 4.0 min on 4 vCPUs (Intel Xeon).", "r²SCAN single point with electric field gradients on a coarser k-mesh as a check (10 atoms, 648 k-points): 43 s on 4 vCPUs (Intel Xeon).", "r²SCAN single point (10 atoms, 300 k-points): 40 s on 4 vCPUs (AMD EPYC).", "Together these used 22 vCPU-minutes."]}}